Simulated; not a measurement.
{"formula": "RbAuO", "space_group": "I4/mmm", "property": "electronic permittivity and Born charges", "method": {"name": "HSE06 perturbation theory, with the ions held, on the structure from r²SCAN", "program": "dft", "known_error": "In our tests of HSE06 on 19 crystals without moments, the electronic permittivity was typically 2% from the measured one, and at worst 35% too low."}, "notes": ["The indices and the reflectance, at normal incidence, hold well below the gap and above the vibrations, and the polarisability is by Clausius and Mossotti's relation. A single permittivity is a mean over directions, and the single index and the reflectance follow from the mean electronic permittivity. The principal indices are listed lowest first, and the birefringence is their spread.", "Tensors have x along a and y in the plane of a and b, and a Born tensor is that of the atom at its site's listed position, with a row for each direction of the field.", "The structure's stability wasn't tested in HSE06.", "The values leave out spin–orbit coupling.", "The remaining notes are on the crystal's structure and ground state.", "In our tests on compounds of Rh, Ir, Pd, Pt or Au with oxygen or a halogen, the gap in r²SCAN was typically 30 to 50% narrower than HSE06's, which may itself be too wide."], "structure": {"cell": {"a": 9.953, "c": 5.833}, "sites": [["Rb", "8i", 0.3063, 0, 0], ["Au", "8h", 0.3506, 0.3506, 0], ["O", "8j", 0.2116, 0.5, 0]], "relaxed_in": "r²SCAN", "starting_structure": "a calculated one from the Materials Project"}, "values": {"electronic_permittivity": 3.48, "refractive_index": 1.87, "principal_refractive_indices": [1.719, 1.936, 1.936], "birefringence": 0.217, "reflectance_below_the_gap": 0.091, "electronic_polarisability_Å3_per_formula_unit": 7.81, "electronic_permittivity_tensor": [[3.75, 0, 0], [0, 3.75, 0], [0, 0, 2.95]], "born_charges_e": [{"site": "Rb", "mean": 1.31, "tensor": [[1.02, 0, 0], [0, 1.49, 0], [0, 0, 1.43]]}, {"site": "Au", "mean": 0.25, "tensor": [[0.68, -1.23, 0], [-1.23, 0.68, 0], [0, 0, -0.59]]}, {"site": "O", "mean": -1.57, "tensor": [[-1.85, 0, 0], [0, -2.01, 0], [0, 0, -0.84]]}]}, "ground_state": {"method": "r²SCAN", "program": "dft", "energy_above_hull_meV_per_atom": 0, "magnetic_order": "none"}, "run_times": {"this_property": ["HSE06 single point (12 atoms, 3×3×3 k-mesh): 15 s on 16 vCPUs (AMD EPYC).", "HSE06 DFPT permittivity and Born charges with their ground state (12 atoms, 3×3×3 k-mesh, further k-points of its own for the field's response): 61 s on 32 vCPUs (Intel Xeon).", "Together these used 37 vCPU-minutes."]}}